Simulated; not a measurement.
{"formula": "Y4ZnC2S", "space_group": "P-6m2", "property": "relaxed structure and formation energy", "method": {"name": "r²SCAN", "program": "dft", "known_error": "On alloys and other crystals with few anions or none in our tests, it missed measured formation enthalpies by 0.05 eV per atom and volumes by 1.5% on average. Its competing phases and elements may have used any of our builds. Put on one zero, their energies agreed within 0.13 meV per atom in nine of ten, but about one magnetic run in fifty ended in another state."}, "notes": ["A learned potential took the relaxation's first steps, and DFT finished it. No distortion of lower symmetry was looked for, except any that an order of spins or orbitals brings, so the crystal may be unstable against one.", "The hull is built from a list of measured and predicted phases of these elements, in the same method. Most of those were relaxed by a learned potential and then loosely by DFT, which in a few left the potential's cell as it was.", "In our tests the cohesive energies of 22 transition metals missed by 0.4 eV per atom on average, and a compound carries its elements' errors in proportion.", "The states at the Fermi level are averaged over about 0.1 eV.", "A label such as Y1 counts that element's sites, in the structure's order.", "Our list of phases has no other structure of this formula, so none was compared.", "r²SCAN can give a metal moments that are too large, or that the real one lacks, and can choose the wrong order."], "caution": "Some of these results are doubtful; see the notes after them.", "values": {"formation_energy_eV_per_atom": -0.912, "energy_above_hull_meV_per_atom": 79, "cohesive_energy_eV_per_atom": 5.43, "band_gap_eV": 0.0, "states_at_fermi_level_per_eV_per_atom": 0.13, "unenhanced_sommerfeld_coefficient_mJ_per_K2_per_mol_of_atoms": 0.31, "density_g_per_cm3": 4.89, "volume_Å3_per_atom": 20.25, "magnetic_order": "antiferromagnetic", "kind_of_order_is_decided_in_this_method": false, "net_moment_μB_per_formula_unit": 0.0, "dimensions_of_bonding": 3, "is_polar": false, "nearest_neighbours_Å": {"Y–C": 2.51, "Y–S": 2.84, "Y–Zn": 3.17}, "neighbours": {"Y1": "3 C at 2.52 Å, 3 S at 2.84 Å and 10 Y (3 at 3.42, 6 at 3.67 and 1 at 3.78 Å) [YC₃S₃ octahedron, angles 81 to 94°]", "Y2": "3 C at 2.51 Å, 3 Zn at 3.17 Å and 9 Y (3 at 3.42 and 6 at 3.67 Å)", "Zn": "6 Y at 3.17 Å [distorted trigonal prism]", "C": "6 Y (3 at 2.51 and 3 at 2.52 Å)", "S": "6 Y at 2.84 Å"}, "shortest_distances_of_other_pairs_Å": {"Zn–Zn": 3.67}, "lowest_mixture_of_other_formulas": [{"formula": "Y6C3S2", "space_group": "C2/m", "share_of_atoms": 0.688, "formation_energy_eV_per_atom": -1.234, "structure_is_from": "Alexandria"}, {"formula": "YZn2", "space_group": "Imma", "share_of_atoms": 0.188, "formation_energy_eV_per_atom": -0.453, "structure_is_by_analogy": true}, {"formula": "Y3C4", "space_group": "P4/mnc", "share_of_atoms": 0.087, "formation_energy_eV_per_atom": -0.475, "structure_is_from": "the Materials Project"}, {"formula": "Y2C", "space_group": "R-3m", "share_of_atoms": 0.037, "formation_energy_eV_per_atom": -0.418, "structure_is_from": "the Materials Project"}], "energy_above_that_mixture_meV_per_atom": 79}, "structure": {"cell": {"a": 3.674, "c": 13.855}, "sites": [["Y", "2g", 0, 0, 0.3637], ["Y", "2h", "1/3", "2/3", 0.1699], ["Zn", "1a", 0, 0, 0], ["C", "2i", "2/3", "1/3", 0.2662], ["S", "1d", "1/3", "2/3", 0.5]], "relaxed_in": "r²SCAN", "before_relaxation": {"source": "a calculated one from the Open Quantum Materials Database", "space_group": "P-6m2", "cell": {"a": 3.682, "c": 13.8}, "sites": [["Y", "2g", 0, 0, 0.363], ["Y", "2h", "1/3", "2/3", 0.1687], ["Zn", "1a", 0, 0, 0], ["C", "2i", "2/3", "1/3", 0.2638], ["S", "1d", "1/3", "2/3", 0.5]]}}, "notes_on_the_results": {"notes": ["Through its 3 C and 3 S, Y1 shares a face with 1 Y, edges with 9 Y, and corners with 9 Y (Y–C/S–Y 136 to 180°). Through its 3 C, Y2 shares edges with 3 Y, and corners with 9 Y (Y–C–Y 94 to 180°). That count leaves out Zn.", "The formation energy is relative to hcp Y (ferromagnetic in r²SCAN, unlike the real metal; the moments lower that metal by about 40 meV per Y atom), hcp Zn, graphite and orthorhombic S₈.", "The magnetic order is undecided, since the lowest states are too close to rank with confidence.", "Its electrons could fill whole bands, but these overlap the next by at least 1.24 eV."]}, "run_times": {"relaxation_and_ground_state": ["The learned potential PET-MAD, first guess at the structure, which DFT may not use (8 atoms): 12 s on 4 vCPUs (Intel Xeon).", "r²SCAN single point, 8 runs (8 atoms): from 8 s (98 k-points, spin-polarised) to 28 s (784 k-points, spin-polarised) on 4 vCPUs (AMD EPYC), summing to 2.1 min.", "r²SCAN single point, 6 runs (spin-polarised): from 16 s (16 atoms, 162 k-points, light settings) to 48 s (32 atoms, 108 k-points, light settings) on 16 vCPUs (AMD EPYC), summing to 2.5 min.", "r²SCAN relaxation (8 atoms, 300 k-points, spin-polarised, 5 steps): 9 s on 16 vCPUs (AMD EPYC).", "r²SCAN single point with band energies (16 atoms, 392 k-points, bands at 88 k-points, spin-polarised): 37 s on 16 vCPUs (AMD EPYC).", "Together these used 61 vCPU-minutes."]}}